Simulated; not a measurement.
{"material": "amorphous B₁O₀.₉₁N₀.₃₉ on InGaAs₂", "family": "amorphous insulators on silicon, germanium and other cubic channels", "design": {"channel": "InGaAs2", "host": "B", "guest": null, "share": 0.3, "nitrogen": 0.3}, "what": "one periodic stack of amorphous B₁O₀.₉₁N₀.₃₉ and InGaAs₂(001), with two interfaces", "formula": "Ga24In24As40B84N36O84", "method": "A stack is periodic, with two abrupt interfaces on InGaAs₂(001), and has no native oxide, interlayer, hydrogen or fixed charge. Both of the channel's faces end in Ga and In. The insulator has just enough extra anions to take the electrons of the faces' cut bonds. The channel is an unstrained, ordered cell of eight atoms, and not a random alloy. The insulator was melted and quenched between the faces by the learned potential PET-MAD, with every mass set to 25 u, under restraints that keep the channel whole, its back bonds free of anions, the anions apart and the film unpolarised. Then r²SCAN relaxed it for up to about eight steps at one k-point, with the channel's inner planes held, and lined up the two sides by the potentials at their atoms. The insulator's edges are medians over 6 cells of the glass alone, which PET-MAD quenched and r²SCAN relaxed. They are from PBE0 with 1/ε∞ of exact exchange, in one snapshot of PET-MAD's zero-point and 300 K vibrations. The channel's edges are HSE06's at r²SCAN's lattice, with the valence edge raised as spin–orbit coupling raises r²SCAN's. The code is our DFT code, but for the channel's lattice and spin–orbit shift and the glass's ε∞, which are VASP's.", "check_against_measurements": {"summary": "This method failed its check, against internal photoemission from one group on 12 channels and photoemission from seven groups on silicon. Between channels, a change in the insulator's conduction edge over the channel's valence edge was 0.68 eV off (root mean square), where 0.5 was allowed and predicting no change gives 0.70. A change of insulator was 0.69 eV off for electrons, against 0.64, and 0.87 for holes, against 0.92. Without silica, both were about twice as far off as predicting no change. Against internal photoemission, the conduction edges of insulators other than silica lay 0.5 eV too low on silicon, on average, and 0.5 eV too high on germanium. Barriers for holes were 0.7 eV too high on average, and Al₂O₃'s and HfO₂'s on silicon 0.9 to 2.3 eV too high. Nine of the alloy channels weren't compared, SiGe among them. The channel's gap, which the barrier for electrons subtracts, is unchecked, as are the density, the permittivity and the bonds.", "properties": {}}, "caveats": ["The potential feels no long-range field, and it sets where the ions near the interface end up, and so the interface's dipole. Melting eight pairs again in r²SCAN moved their mean barriers by up to 0.7 eV, and the standard errors leave that out.", "A stack has a gap if r²SCAN gives it over 0.3 eV at its one k-point. The others are averaged in, and the mean is unsound if they are the majority.", "By our own rule, a cell is partly crystallised if its cations' strongest Bragg peak is over half a perfect crystal's. Glassy ones have 0.15 to 0.4 of it, and some lie between.", "The hybrid's gaps of these glasses can miss those of real films by about 2 eV either way. Silica's is 9.9 eV against a measured 8.9 (Afanas'ev and Stesmans, 2000)."], "this_stack": {"electron_barrier_ev": 4.163, "hole_barrier_ev": 3.421, "r2scan_gap_at_one_k_point_ev": 1.511}, "mean_of_all_stacks": {"electron_barrier_ev": null, "hole_barrier_ev": null, "percent_with_a_gap": 30.0}, "partly_crystallised": false, "strongest_bragg_peak_of_the_cations": 0.111, "mean_atom_of_the_channel_faces": {"bonds_to_insulator_anions": 2.062, "bonds_to_insulator_cations": 0.0, "bonds_along_the_face": 0.0, "share_with_under_four_bonds": 0.062}, "largest_force_left_ev_angstrom": 0.164, "quench_ps": 14.1, "structure_from_learned_potential": {"lattice_angstrom": [[11.782, 0.0, 0.0], [0.0, 11.782, 0.0], [0.0, 0.0, 35.525]], "sites_fractional": [["Ga", 0.0272, 0.9605, 0.4109], ["In", 0.2468, 0.2933, 0.4132], ["Ga", 0.9646, 0.4754, 0.414], ["In", 0.2965, 0.7568, 0.4173], ["Ga", 0.4842, 0.0045, 0.4108], ["In", 0.7489, 0.2333, 0.4152], ["Ga", 0.5167, 0.4967, 0.4127], ["In", 0.7997, 0.7938, 0.4129], ["As", 0.098, 0.3802, 0.3691], ["As", 0.3736, 0.1428, 0.3739], ["As", 0.1384, 0.8479, 0.3687], ["As", 0.4105, 0.6295, 0.3705], ["As", 0.6116, 0.3543, 0.3719], ["As", 0.9022, 0.1135, 0.3781], ["As", 0.6187, 0.8786, 0.3761], ["As", 0.88, 0.6255, 0.3735], ["Ga", 0.9979, 0.245, 0.3306], ["In", 0.2507, 0.0022, 0.3319], ["Ga", 0.0003, 0.7431, 0.3307], ["In", 0.254, 0.5077, 0.3327], ["Ga", 0.4946, 0.2454, 0.3296], ["In", 0.7535, 0.0039, 0.3331], ["Ga", 0.511, 0.7572, 0.3299], ["In", 0.7446, 0.4952, 0.3329], ["As", 0.1151, 0.125, 0.2902], ["As", 0.385, 0.375, 0.2902], ["As", 0.1151, 0.625, 0.2902], ["As", 0.385, 0.875, 0.2902], ["As", 0.6151, 0.125, 0.2902], ["As", 0.885, 0.375, 0.2902], ["As", 0.6151, 0.625, 0.2902], ["As", 0.885, 0.875, 0.2902], ["Ga", 0.0, 0.0, 0.2487], ["In", 0.25, 0.25, 0.2487], ["Ga", 0.0, 0.5, 0.2487], ["In", 0.25, 0.75, 0.2487], ["Ga", 0.5, 0.0, 0.2487], ["In", 0.75, 0.25, 0.2487], ["Ga", 0.5, 0.5, 0.2487], ["In", 0.75, 0.75, 0.2487], ["As", 0.1151, 0.375, 0.2073], ["As", 0.385, 0.125, 0.2073], ["As", 0.1151, 0.875, 0.2073], ["As", 0.385, 0.625, 0.2073], ["As", 0.6151, 0.375, 0.2073], ["As", 0.885, 0.125, 0.2073], ["As", 0.6151, 0.875, 0.2073], ["As", 0.885, 0.625, 0.2073], ["Ga", 0.0, 0.25, 0.1658], ["In", 0.25, 0.0, 0.1658], ["Ga", 0.0, 0.75, 0.1658], ["In", 0.25, 0.5, 0.1658], ["Ga", 0.5, 0.25, 0.1658], ["In", 0.75, 0.0, 0.1658], ["Ga", 0.5, 0.75, 0.1658], ["In", 0.75, 0.5, 0.1658], ["As", 0.1151, 0.125, 0.1244], ["As", 0.385, 0.375, 0.1244], ["As", 0.1151, 0.625, 0.1244], ["As", 0.385, 0.875, 0.1244], ["As", 0.6151, 0.125, 0.1244], ["As", 0.885, 0.375, 0.1244], ["As", 0.6151, 0.625, 0.1244], ["As", 0.885, 0.875, 0.1244], ["Ga", 0.0055, 0.9949, 0.0834], ["In", 0.2497, 0.2526, 0.0835], ["Ga", 0.9948, 0.5005, 0.083], ["In", 0.2543, 0.7451, 0.0822], ["Ga", 0.5013, 0.0003, 0.0845], ["In", 0.7524, 0.2519, 0.0816], ["Ga", 0.4982, 0.4995, 0.0809], ["In", 0.7452, 0.7535, 0.0854], ["As", 0.1166, 0.3787, 0.0424], ["As", 0.3869, 0.1226, 0.0453], ["As", 0.1179, 0.8682, 0.0404], ["As", 0.3775, 0.6225, 0.0354], ["As", 0.6263, 0.388, 0.04], ["As", 0.8918, 0.1173, 0.0415], ["As", 0.6119, 0.8745, 0.0429], ["As", 0.8717, 0.6276, 0.0451], ["Ga", 0.0352, 0.2201, 0.0048], ["In", 0.262, 0.9914, 0.0028], ["Ga", 0.9867, 0.7464, 0.0027], ["In", 0.2061, 0.5298, 0.9951], ["Ga", 0.5157, 0.2432, 0.0084], ["In", 0.7835, 0.9572, 0.0061], ["Ga", 0.4999, 0.7538, 0.9979], ["In", 0.7215, 0.5459, 0.9945], ["O", 0.6763, 0.926, 0.7211], ["B", 0.9429, 0.2488, 0.5479], ["N", 0.2481, 0.8253, 0.6427], ["O", 0.7252, 0.7391, 0.7863], ["O", 0.6161, 0.1308, 0.9879], ["O", 0.0258, 0.098, 0.7017], ["O", 0.5813, 0.7074, 0.4759], ["B", 0.2877, 0.8862, 0.6086], ["O", 0.955, 0.7998, 0.9113], ["B", 0.4925, 0.6309, 0.4928], ["N", 0.1696, 0.299, 0.4673], ["O", 0.8674, 0.4592, 0.6057], ["B", 0.7944, 0.9036, 0.7175], ["O", 0.1378, 0.3897, 0.7316], ["O", 0.2351, 0.9265, 0.5782], ["O", 0.2352, 0.2555, 0.6951], ["N", 0.6301, 0.1126, 0.7564], ["O", 0.4319, 0.7999, 0.6803], ["O", 0.8263, 0.3659, 0.8312], ["O", 0.518, 0.3496, 0.4984], ["B", 0.4607, 0.9559, 0.9567], ["O", 0.844, 0.9818, 0.7847], ["O", 0.1791, 0.2518, 0.9176], ["N", 0.1198, 0.4353, 0.5181], ["O", 0.7205, 0.5727, 0.6257], ["B", 0.5753, 0.9181, 0.8515], ["O", 0.0687, 0.7085, 0.4491], ["O", 0.4621, 0.9095, 0.8578], ["B", 0.6534, 0.7143, 0.936], ["B", 0.4835, 0.7663, 0.5365], ["B", 0.0854, 0.0939, 0.831], ["B", 0.9584, 0.7525, 0.6396], ["N", 0.1531, 0.1288, 0.9779], ["B", 0.7674, 0.6642, 0.8767], ["B", 0.9595, 0.8177, 0.7444], ["O", 0.1088, 0.7886, 0.5539], ["O", 0.4025, 0.8936, 0.6187], ["N", 0.0495, 0.7454, 0.6646], ["B", 0.0346, 0.7228, 0.5338], ["B", 0.7667, 0.2887, 0.8109], ["B", 0.5944, 0.4375, 0.5046], ["B", 0.2456, 0.5625, 0.8131], ["O", 0.3963, 0.6098, 0.7002], ["B", 0.345, 0.365, 0.6411], ["N", 0.2262, 0.4716, 0.787], ["O", 0.9742, 0.2931, 0.9638], ["O", 0.8992, 0.8539, 0.6289], ["B", 0.1736, 0.4176, 0.606], ["O", 0.847, 0.5864, 0.8664], ["O", 0.3518, 0.2391, 0.4943], ["O", 0.4837, 0.8814, 0.5303], ["O", 0.4466, 0.7558, 0.744], ["B", 0.7941, 0.2854, 0.6897], ["O", 0.6416, 0.1766, 0.9225], ["B", 0.6789, 0.75, 0.5623], ["B", 0.6425, 0.4919, 0.6156], ["O", 0.1239, 0.4359, 0.8965], ["B", 0.401, 0.3407, 0.5041], ["O", 0.0405, 0.6101, 0.5413], ["B", 0.1696, 0.1878, 0.9472], ["O", 0.7828, 0.7196, 0.4687], ["B", 0.7244, 0.2578, 0.9218], ["B", 0.7742, 0.1819, 0.5142], ["O", 0.3551, 0.4366, 0.428], ["O", 0.168, 0.6463, 0.8199], ["O", 0.0221, 0.7322, 0.759], ["B", 0.652, 0.4333, 0.6811], ["N", 0.7172, 0.4235, 0.4928], ["B", 0.3538, 0.3593, 0.9586], ["B", 0.1887, 0.7294, 0.847], ["O", 0.648, 0.9631, 0.8776], ["B", 0.1438, 0.8989, 0.5553], ["B", 0.6511, 0.0187, 0.7398], ["B", 0.6965, 0.791, 0.819], ["B", 0.5549, 0.9714, 0.5313], ["B", 0.2287, 0.4353, 0.5373], ["B", 0.9276, 0.5732, 0.8391], ["O", 0.6016, 0.0044, 0.5644], ["O", 0.5857, 0.5014, 0.5828], ["O", 0.8006, 0.9254, 0.9188], ["N", 0.738, 0.7364, 0.527], ["O", 0.2401, 0.4419, 0.5756], ["B", 0.1187, 0.4042, 0.4774], ["B", 0.4898, 0.6893, 0.7726], ["O", 0.5087, 0.0392, 0.9393], ["B", 0.1328, 0.4685, 0.7601], ["O", 0.415, 0.7013, 0.5137], ["N", 0.8419, 0.8022, 0.7325], ["N", 0.5518, 0.5439, 0.5184], ["B", 0.7615, 0.723, 0.7507], ["O", 0.312, 0.3111, 0.7538], ["B", 0.6271, 0.0943, 0.4723], ["B", 0.8291, 0.7781, 0.6103], ["O", 0.0005, 0.1526, 0.5389], ["B", 0.3699, 0.8345, 0.651], ["N", 0.0662, 0.496, 0.4547], ["O", 0.1324, 0.902, 0.9112], ["O", 0.0565, 0.2595, 0.663], ["B", 0.9632, 0.9872, 0.7783], ["O", 0.0938, 0.7584, 0.8664], ["B", 0.1679, 0.2887, 0.6648], ["B", 0.8337, 0.5661, 0.6172], ["O", 0.9388, 0.3597, 0.8876], ["B", 0.5655, 0.5837, 0.5554], ["O", 0.4691, 0.7224, 0.8088], ["B", 0.2974, 0.3723, 0.7859], ["B", 0.019, 0.5061, 0.5256], ["B", 0.0008, 0.6328, 0.7771], ["N", 0.224, 0.3552, 0.6366], ["B", 0.0594, 0.8199, 0.8976], ["O", 0.192, 0.1456, 0.5161], ["B", 0.2294, 0.3187, 0.7267], ["O", 0.3326, 0.319, 0.8197], ["N", 0.957, 0.7655, 0.5045], ["B", 0.8242, 0.3935, 0.5122], ["N", 0.1729, 0.1721, 0.8259], ["B", 0.3373, 0.5358, 0.4487], ["B", 0.7236, 0.1609, 0.6374], ["N", 0.6175, 0.4025, 0.6424], ["N", 0.054, 0.6175, 0.975], ["O", 0.7205, 0.6335, 0.73], ["N", 0.8769, 0.478, 0.9646], ["O", 0.3515, 0.5757, 0.8284], ["O", 0.3319, 0.4246, 0.5182], ["B", 0.35, 0.8829, 0.8597], ["O", 0.6235, 0.8808, 0.8183], ["O", 0.8977, 0.2557, 0.7024], ["B", 0.381, 0.6894, 0.8306], ["O", 0.9765, 0.3089, 0.5784], ["B", 0.4242, 0.7198, 0.7083], ["N", 0.4175, 0.4279, 0.6669], ["N", 0.44, 0.2997, 0.9677], ["O", 0.0935, 0.9805, 0.5346], ["B", 0.8792, 0.3556, 0.9594], ["B", 0.1681, 0.9691, 0.8814], ["N", 0.7192, 0.1188, 0.6049], ["B", 0.4593, 0.5151, 0.691], ["N", 0.2454, 0.6132, 0.451], ["B", 0.8389, 0.3423, 0.8689], ["O", 0.7754, 0.3011, 0.9528], ["O", 0.0657, 0.4581, 0.6095], ["O", 0.9073, 0.4757, 0.5187], ["N", 0.8458, 0.278, 0.5237], ["B", 0.6196, 0.5764, 0.7337], ["B", 0.1261, 0.6035, 0.4529], ["O", 0.6252, 0.824, 0.9247], ["N", 0.3581, 0.9267, 0.4352], ["B", 0.1471, 0.784, 0.6549], ["O", 0.1588, 0.0218, 0.4401], ["N", 0.5787, 0.5063, 0.7031], ["B", 0.9922, 0.2017, 0.689], ["N", 0.2601, 0.4218, 0.948], ["N", 0.0108, 0.9332, 0.745], ["O", 0.0151, 0.5002, 0.8465], ["B", 0.7358, 0.4521, 0.4535], ["B", 0.2582, 0.9792, 0.4382], ["B", 0.0247, 0.4303, 0.8767], ["B", 0.1855, 0.3736, 0.9211], ["N", 0.8912, 0.6721, 0.6173], ["N", 0.991, 0.0742, 0.8056], ["O", 0.7487, 0.2943, 0.886], ["O", 0.6603, 0.514, 0.4339], ["O", 0.7268, 0.6528, 0.9127], ["B", 0.9684, 0.5451, 0.969], ["O", 0.8328, 0.4008, 0.4358], ["O", 0.7608, 0.0951, 0.5384], ["O", 0.7495, 0.3895, 0.6965], ["B", 0.2331, 0.2285, 0.4931], ["N", 0.7831, 0.1675, 0.8073], ["B", 0.9683, 0.4092, 0.598], ["O", 0.8585, 0.9877, 0.7015], ["B", 0.9917, 0.7841, 0.464], ["O", 0.4289, 0.3113, 0.6192], ["O", 0.7314, 0.7999, 0.5923], ["N", 0.8881, 0.8448, 0.9755], ["O", 0.4446, 0.5724, 0.4598], ["O", 0.2789, 0.9693, 0.8701], ["N", 0.5614, 0.7084, 0.5624], ["B", 0.6933, 0.902, 0.9063], ["O", 0.5748, 0.0277, 0.4976], ["O", 0.0408, 0.5346, 0.762], ["B", 0.5004, 0.3743, 0.6422], ["B", 0.6826, 0.7146, 0.4906], ["B", 0.0967, 0.0961, 0.5301], ["O", 0.7277, 0.7488, 0.8537], ["N", 0.3068, 0.7693, 0.8502], ["O", 0.7294, 0.2039, 0.671], ["B", 0.694, 0.0734, 0.5699], ["B", 0.684, 0.184, 0.7816], ["O", 0.5978, 0.0952, 0.4354], ["O", 0.7186, 0.1712, 0.4792], ["N", 0.6097, 0.6682, 0.9699], ["B", 0.8662, 0.0836, 0.8044], ["O", 0.6726, 0.3028, 0.7878], ["N", 0.4035, 0.878, 0.9752], ["B", 0.2557, 0.2394, 0.8251], ["B", 0.5913, 0.121, 0.9512], ["N", 0.9375, 0.8726, 0.4425], ["O", 0.0853, 0.0266, 0.8631], ["B", 0.8402, 0.7457, 0.5043], ["B", 0.9666, 0.0064, 0.7149], ["O", 0.9257, 0.6333, 0.8065], ["B", 0.8827, 0.8568, 0.9363], ["O", 0.5509, 0.5952, 0.7645]]}, "structure_after_r2scan": {"lattice_angstrom": [[11.782, 0.0, 0.0], [0.0, 11.782, 0.0], [0.0, 0.0, 35.525]], "sites_fractional": [["Ga", 0.0211, 0.9679, 0.4081], ["In", 0.2427, 0.2998, 0.4135], ["Ga", 0.9576, 0.4792, 0.4137], ["In", 0.2887, 0.7612, 0.417], ["Ga", 0.4759, 0.0076, 0.4106], ["In", 0.7445, 0.2376, 0.4161], ["Ga", 0.5115, 0.503, 0.4129], ["In", 0.7912, 0.7996, 0.4098], ["As", 0.094, 0.3836, 0.3688], ["As", 0.3685, 0.1477, 0.3737], ["As", 0.1362, 0.8511, 0.3676], ["As", 0.4063, 0.6341, 0.3704], ["As", 0.6076, 0.3568, 0.3726], ["As", 0.8978, 0.1201, 0.3775], ["As", 0.6116, 0.8823, 0.3753], ["As", 0.876, 0.6283, 0.3726], ["Ga", 0.9979, 0.2462, 0.3303], ["In", 0.2511, 0.0036, 0.3317], ["Ga", 0.9991, 0.7428, 0.3305], ["In", 0.2533, 0.5078, 0.3332], ["Ga", 0.4948, 0.2456, 0.3297], ["In", 0.7522, 0.0049, 0.3332], ["Ga", 0.5101, 0.7574, 0.3295], ["In", 0.743, 0.4943, 0.3332], ["As", 0.1151, 0.125, 0.2902], ["As", 0.385, 0.375, 0.2902], ["As", 0.1151, 0.625, 0.2902], ["As", 0.385, 0.875, 0.2902], ["As", 0.6151, 0.125, 0.2902], ["As", 0.885, 0.375, 0.2902], ["As", 0.6151, 0.625, 0.2902], ["As", 0.885, 0.875, 0.2902], ["Ga", 0.0, 0.0, 0.2487], ["In", 0.25, 0.25, 0.2487], ["Ga", 0.0, 0.5, 0.2487], ["In", 0.25, 0.75, 0.2487], ["Ga", 0.5, 0.0, 0.2487], ["In", 0.75, 0.25, 0.2487], ["Ga", 0.5, 0.5, 0.2487], ["In", 0.75, 0.75, 0.2487], ["As", 0.1151, 0.375, 0.2073], ["As", 0.385, 0.125, 0.2073], ["As", 0.1151, 0.875, 0.2073], ["As", 0.385, 0.625, 0.2073], ["As", 0.6151, 0.375, 0.2073], ["As", 0.885, 0.125, 0.2073], ["As", 0.6151, 0.875, 0.2073], ["As", 0.885, 0.625, 0.2073], ["Ga", 0.0, 0.25, 0.1658], ["In", 0.25, 0.0, 0.1658], ["Ga", 0.0, 0.75, 0.1658], ["In", 0.25, 0.5, 0.1658], ["Ga", 0.5, 0.25, 0.1658], ["In", 0.75, 0.0, 0.1658], ["Ga", 0.5, 0.75, 0.1658], ["In", 0.75, 0.5, 0.1658], ["As", 0.1151, 0.125, 0.1244], ["As", 0.385, 0.375, 0.1244], ["As", 0.1151, 0.625, 0.1244], ["As", 0.385, 0.875, 0.1244], ["As", 0.6151, 0.125, 0.1244], ["As", 0.885, 0.375, 0.1244], ["As", 0.6151, 0.625, 0.1244], ["As", 0.885, 0.875, 0.1244], ["Ga", 0.004, 0.9961, 0.0834], ["In", 0.2491, 0.2537, 0.0835], ["Ga", 0.9945, 0.501, 0.0834], ["In", 0.2536, 0.7456, 0.0821], ["Ga", 0.4992, 0.0017, 0.0849], ["In", 0.7513, 0.2533, 0.082], ["Ga", 0.4972, 0.5002, 0.081], ["In", 0.7435, 0.7557, 0.0855], ["As", 0.1145, 0.3799, 0.0427], ["As", 0.3865, 0.1238, 0.0452], ["As", 0.1154, 0.8681, 0.0408], ["As", 0.3748, 0.621, 0.0351], ["As", 0.6259, 0.389, 0.0401], ["As", 0.8897, 0.1201, 0.0423], ["As", 0.6079, 0.876, 0.0437], ["As", 0.8712, 0.6282, 0.046], ["Ga", 0.0317, 0.2226, 0.0055], ["In", 0.2606, 0.9911, 0.0039], ["Ga", 0.9814, 0.7497, 0.0032], ["In", 0.2019, 0.5292, 0.9949], ["Ga", 0.516, 0.2433, 0.0085], ["In", 0.7739, 0.9663, 0.007], ["Ga", 0.4978, 0.755, 0.9991], ["In", 0.7227, 0.5473, 0.9955], ["O", 0.6648, 0.968, 0.7221], ["B", 0.9287, 0.2432, 0.5475], ["N", 0.2858, 0.8039, 0.612], ["O", 0.7358, 0.741, 0.7888], ["O", 0.6175, 0.1292, 0.988], ["O", 0.0055, 0.14, 0.7074], ["O", 0.5705, 0.7193, 0.4744], ["B", 0.2922, 0.9078, 0.5885], ["O", 0.9578, 0.8218, 0.9144], ["B", 0.4871, 0.6396, 0.4923], ["N", 0.163, 0.3076, 0.4669], ["O", 0.8454, 0.4349, 0.6126], ["B", 0.7804, 0.9381, 0.7187], ["O", 0.121, 0.4262, 0.7321], ["O", 0.2266, 0.9501, 0.5615], ["O", 0.209, 0.2901, 0.6941], ["N", 0.6225, 0.1667, 0.7505], ["O", 0.4386, 0.8486, 0.6614], ["O", 0.8035, 0.4053, 0.8347], ["O", 0.5092, 0.3596, 0.4982], ["B", 0.4619, 0.956, 0.9573], ["O", 0.8229, 0.0238, 0.7867], ["O", 0.1781, 0.2453, 0.919], ["N", 0.112, 0.4447, 0.5176], ["O", 0.7075, 0.5703, 0.6245], ["B", 0.5702, 0.9175, 0.8527], ["O", 0.0635, 0.7141, 0.4442], ["O", 0.4584, 0.94, 0.8576], ["B", 0.6575, 0.7199, 0.9391], ["B", 0.4797, 0.7718, 0.5367], ["B", 0.0674, 0.1345, 0.8323], ["B", 0.9915, 0.7116, 0.6206], ["N", 0.1506, 0.1296, 0.9807], ["B", 0.7803, 0.6676, 0.8823], ["B", 0.9394, 0.8556, 0.7497], ["O", 0.1172, 0.7932, 0.5408], ["O", 0.3859, 0.9579, 0.6056], ["N", 0.1026, 0.6873, 0.6305], ["B", 0.0309, 0.7265, 0.5271], ["B", 0.7484, 0.3345, 0.8107], ["B", 0.5876, 0.4456, 0.5042], ["B", 0.2481, 0.5993, 0.8094], ["O", 0.386, 0.6667, 0.6865], ["B", 0.3126, 0.4028, 0.6422], ["N", 0.2215, 0.5047, 0.7855], ["O", 0.975, 0.2946, 0.9638], ["O", 0.9442, 0.8209, 0.6104], ["B", 0.1495, 0.4412, 0.6022], ["O", 0.8701, 0.5985, 0.875], ["O", 0.3434, 0.2496, 0.4955], ["O", 0.4768, 0.8871, 0.5305], ["O", 0.4445, 0.8217, 0.7254], ["B", 0.7735, 0.3205, 0.6891], ["O", 0.6401, 0.1791, 0.9225], ["B", 0.6803, 0.7531, 0.5609], ["B", 0.6213, 0.4973, 0.6156], ["O", 0.1181, 0.4293, 0.8992], ["B", 0.3924, 0.3514, 0.5048], ["O", 0.0271, 0.6191, 0.5404], ["B", 0.1666, 0.1847, 0.9492], ["O", 0.7707, 0.732, 0.4652], ["B", 0.7209, 0.2628, 0.9223], ["B", 0.7646, 0.1857, 0.513], ["O", 0.3502, 0.4424, 0.4279], ["O", 0.1655, 0.6718, 0.8219], ["O", 0.9986, 0.7744, 0.7678], ["B", 0.6228, 0.463, 0.6821], ["N", 0.7102, 0.4282, 0.4923], ["B", 0.353, 0.356, 0.9597], ["B", 0.187, 0.7581, 0.8479], ["O", 0.6498, 0.9598, 0.8771], ["B", 0.1371, 0.907, 0.5407], ["B", 0.6426, 0.0676, 0.7369], ["B", 0.6957, 0.7787, 0.8223], ["B", 0.5472, 0.9778, 0.5316], ["B", 0.2198, 0.4507, 0.5371], ["B", 0.9402, 0.5841, 0.8446], ["O", 0.5989, 0.0071, 0.5643], ["O", 0.5683, 0.5063, 0.5821], ["O", 0.7952, 0.9367, 0.9221], ["N", 0.7324, 0.744, 0.5242], ["O", 0.2272, 0.4699, 0.5752], ["B", 0.1115, 0.4121, 0.4772], ["B", 0.4608, 0.7605, 0.7578], ["O", 0.5108, 0.038, 0.9394], ["B", 0.1244, 0.5062, 0.7602], ["O", 0.4097, 0.7065, 0.5146], ["N", 0.8256, 0.837, 0.7349], ["N", 0.5505, 0.5541, 0.5174], ["B", 0.7505, 0.7497, 0.7511], ["O", 0.2882, 0.3332, 0.7538], ["B", 0.615, 0.0996, 0.4721], ["B", 0.845, 0.7585, 0.605], ["O", 0.9932, 0.1569, 0.5347], ["B", 0.3803, 0.8652, 0.6297], ["N", 0.0588, 0.5028, 0.4539], ["O", 0.1263, 0.9368, 0.9102], ["O", 0.0268, 0.295, 0.6646], ["B", 0.9428, 0.027, 0.7816], ["O", 0.0955, 0.7803, 0.8698], ["B", 0.1381, 0.3263, 0.6649], ["B", 0.8197, 0.5488, 0.6184], ["O", 0.9319, 0.3616, 0.8862], ["B", 0.5595, 0.5907, 0.5548], ["O", 0.4131, 0.8041, 0.7896], ["B", 0.2826, 0.3997, 0.785], ["B", 0.0095, 0.5116, 0.5264], ["B", 0.9943, 0.6676, 0.7826], ["N", 0.1918, 0.394, 0.6369], ["B", 0.0589, 0.8471, 0.8993], ["O", 0.1833, 0.1475, 0.5124], ["B", 0.2075, 0.3494, 0.7264], ["O", 0.3176, 0.3501, 0.8194], ["N", 0.9495, 0.7654, 0.499], ["B", 0.8158, 0.3961, 0.5123], ["N", 0.1413, 0.227, 0.8315], ["B", 0.3315, 0.5415, 0.4488], ["B", 0.712, 0.1976, 0.6319], ["N", 0.5848, 0.4214, 0.6449], ["N", 0.0507, 0.6205, 0.9751], ["O", 0.6999, 0.6734, 0.7272], ["N", 0.8754, 0.478, 0.965], ["O", 0.3585, 0.6289, 0.8163], ["O", 0.3247, 0.4354, 0.5193], ["B", 0.3451, 0.9173, 0.8587], ["O", 0.6094, 0.8568, 0.8222], ["O", 0.8725, 0.2928, 0.7062], ["B", 0.3649, 0.7462, 0.8183], ["O", 0.9489, 0.2861, 0.5822], ["B", 0.4236, 0.7761, 0.691], ["N", 0.3866, 0.4656, 0.6679], ["N", 0.4436, 0.3005, 0.9671], ["O", 0.073, 0.9818, 0.5214], ["B", 0.8788, 0.3562, 0.9596], ["B", 0.1635, 1.0, 0.8796], ["N", 0.6995, 0.149, 0.6005], ["B", 0.4366, 0.5614, 0.686], ["N", 0.2389, 0.6184, 0.4506], ["B", 0.8264, 0.3609, 0.8699], ["O", 0.7761, 0.2994, 0.9534], ["O", 0.0369, 0.457, 0.597], ["O", 0.8981, 0.4771, 0.521], ["N", 0.8351, 0.2803, 0.5229], ["B", 0.5942, 0.6252, 0.7293], ["B", 0.1195, 0.6092, 0.4509], ["O", 0.6247, 0.8265, 0.9259], ["N", 0.3487, 0.9313, 0.4343], ["B", 0.193, 0.7417, 0.6218], ["O", 0.1514, 0.0307, 0.4377], ["N", 0.5535, 0.5472, 0.7009], ["B", 0.9677, 0.24, 0.6926], ["N", 0.2563, 0.4156, 0.9499], ["N", 0.9911, 0.9705, 0.749], ["O", 0.0212, 0.5016, 0.8475], ["B", 0.7294, 0.4571, 0.4534], ["B", 0.2501, 0.9864, 0.437], ["B", 0.0233, 0.428, 0.8772], ["B", 0.1818, 0.3671, 0.923], ["N", 0.8869, 0.6471, 0.6165], ["N", 0.9706, 0.1165, 0.8076], ["O", 0.7386, 0.3091, 0.8874], ["O", 0.6561, 0.5207, 0.4333], ["O", 0.7395, 0.6615, 0.9183], ["B", 0.9661, 0.5472, 0.9688], ["O", 0.8262, 0.4039, 0.4356], ["O", 0.7536, 0.0962, 0.5364], ["O", 0.7195, 0.4191, 0.698], ["B", 0.2256, 0.2365, 0.4926], ["N", 0.7656, 0.2147, 0.8051], ["B", 0.9432, 0.3916, 0.5981], ["O", 0.8487, 0.0173, 0.7016], ["B", 0.9848, 0.7878, 0.4593], ["O", 0.3936, 0.3399, 0.6221], ["O", 0.7436, 0.7903, 0.5909], ["N", 0.8827, 0.8526, 0.9781], ["O", 0.4385, 0.5786, 0.4598], ["O", 0.2762, 0.0033, 0.8709], ["N", 0.5602, 0.7162, 0.5623], ["B", 0.692, 0.9058, 0.9077], ["O", 0.5604, 0.0385, 0.4983], ["O", 0.0392, 0.5815, 0.7619], ["B", 0.4668, 0.4015, 0.6446], ["B", 0.6731, 0.7257, 0.4883], ["B", 0.0838, 0.0984, 0.5226], ["O", 0.7297, 0.7372, 0.8565], ["N", 0.2999, 0.8078, 0.8467], ["O", 0.7278, 0.2399, 0.6652], ["B", 0.6847, 0.0854, 0.5681], ["B", 0.6728, 0.2355, 0.7774], ["O", 0.5885, 0.0963, 0.435], ["O", 0.7076, 0.1762, 0.4782], ["N", 0.6117, 0.6727, 0.9722], ["B", 0.8464, 0.1284, 0.8046], ["O", 0.6601, 0.3536, 0.7855], ["N", 0.4027, 0.8807, 0.9763], ["B", 0.2338, 0.2809, 0.8282], ["B", 0.5921, 0.1213, 0.9512], ["N", 0.9304, 0.8772, 0.4381], ["O", 0.0815, 0.0496, 0.8589], ["B", 0.832, 0.7517, 0.5004], ["B", 0.9512, 0.0431, 0.7182], ["O", 0.9321, 0.6529, 0.8144], ["B", 0.8805, 0.8702, 0.9393], ["O", 0.5212, 0.6629, 0.7571]]}, "definitions": "The barrier for holes is the channel's valence edge less the insulator's, and that for electrons is the insulator's conduction edge less the channel's. By our own rule, the glass's valence edge passes over one filled level for every 20 anions, which in oxides usually puts it 0.2 to 0.7 eV under the highest, and with nitrogen can put it further. Its conduction edge passes over up to as many empty levels that are spread over fewer than ten atoms.", "notes_on_the_results": {"why_null": "Most of this design's stacks have no gap, so charge can cross their interfaces and pin the line-up. The mean barriers are left null, as are those of each stack with no gap."}, "run_times": ["r²SCAN and HSE06 on the channel's crystal in our DFT code (8 atoms): 279 s on 16 vCPUs (AMD EPYC).", "melt, quench and vibrations of the glass with PET-MAD, 6 runs (136 atoms): 3,403 to 3,578 s each on 4 vCPUs (AMD EPYC).", "r²SCAN relaxation of the glass in our DFT code, 6 runs (136 atoms): 225 to 454 s each on 16 vCPUs (AMD EPYC).", "levels of the glass in our DFT code, once with HSE06 and twice with dielectric-dependent PBE0, 6 runs (136 atoms): 219 to 426 s each on 16 vCPUs (AMD EPYC, Intel Xeon).", "melt and quench of the insulator on the channel with PET-MAD, 10 runs (292 atoms): 1,083 to 2,457 s each on 16 vCPUs (AMD EPYC, Intel Xeon).", "r²SCAN relaxation of the stack in our DFT code, 10 runs (292 atoms): 338 to 1,257 s each on 16 vCPUs (AMD EPYC, Intel Xeon)."]}